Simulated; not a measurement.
{"material": "amorphous Sc₀.₆B₀.₄O₁.₅ on GaN", "family": "amorphous insulators on GaN and silicon carbide", "design": {"channel": "GaN", "host": "Sc", "guest": "B", "share": 0.4, "nitrogen": 0}, "what": "one cell of amorphous Sc₀.₆B₀.₄O₁.₅", "formula": "Sc28B18O69", "method": "Quenched from the melt with the learned potential PET-MAD, which also gave the vibrations, and relaxed with its cell in r²SCAN (our DFT code). The gap with vibrations is from one snapshot, so its difference from the gap at rest is noisy. A gap is at Γ. It passes over one filled level for every 20 anions, and up to as many empty ones that are spread over fewer than ten atoms. The optical permittivity is from r²SCAN in VASP.", "check_against_measurements": {"summary": "Barriers for holes were compared with 18 photoemission values from three groups, mostly of simple oxides on GaN. A change of insulator within one group's values was 0.63 eV off, against 1.03 eV for predicting no change, but among the metal oxides alone it was hardly better than predicting no change. Barriers for electrons failed the same check (1.6 eV off, no better than no change), and oxynitrides, the interface's own dipole and the other properties are unchecked.", "properties": {"barrier for holes": {"bar": "missed, with an error in a change of 0.63 eV, where 0.5 was allowed and predicting no change gives 1.03", "least_change_taken_as_resolved": "0.65 eV"}}, "failed": {"barrier for electrons": "an error in a change of 1.63 eV, against a bar of 0.50 and 1.60 for predicting no change"}}, "known_limit": "Against 12 measured cases on GaN and SiC, ten of this method's conduction edges were within about 0.8 eV, as often high as low. MgO's was about 3 eV too low, and that of an oxide of Al and Ti 1.5 eV too high. So a change in the barrier for electrons between insulators was no better than predicting none.", "caveats": ["By our own rule, a cell is partly crystallised if its cations' strongest Bragg peak is over half a perfect crystal's. Glassy ones have 0.15 to 0.4 of it, and some lie between.", "The hybrid's gaps of these glasses can miss those of real films by about 2 eV either way. Silica's is 9.9 eV against a measured 8.9 (Afanas'ev and Stesmans, 2000), and MgO's barriers on GaN are 2.3 eV for holes and 0.1 for electrons, against a measured 1.2 and 2.8 (Supardan and colleagues, 2019)."], "quench_ps": 14.1, "partly_crystallised": false, "density_g_cm3": 2.737, "optical_permittivity_zz": 3.081, "gap_ev": {"r2scan": 4.497, "hse06": 5.806, "dielectric_dependent_pbe0": 7.354, "dielectric_dependent_pbe0_with_vibrations": 7.042}, "cations": {"B": {"anions_around": 3.0, "median_bond_angstrom": 1.363}, "Sc": {"anions_around": 6.286, "median_bond_angstrom": 2.14}}, "largest_force_left_ev_angstrom": 0.047, "structure_from_learned_potential": {"lattice_angstrom": [[11.64, 0.0, 0.0], [0.0, 11.64, 0.0], [0.0, 0.0, 11.64]], "sites_fractional": [["O", 0.4881, 0.9667, 0.2659], ["O", 0.4299, 0.1245, 0.4536], ["O", 0.7772, 0.7052, 0.2401], ["O", 0.7018, 0.6088, 0.8859], ["Sc", 0.4447, 0.8147, 0.994], ["Sc", 0.2991, 0.8886, 0.6092], ["B", 0.7138, 0.7085, 0.944], ["Sc", 0.5401, 0.3515, 0.1763], ["O", 0.3844, 0.5198, 0.5267], ["Sc", 0.7479, 0.074, 0.2644], ["O", 0.6645, 0.3507, 0.0595], ["Sc", 0.4733, 0.1018, 0.1276], ["Sc", 0.5619, 0.6434, 0.7995], ["O", 0.1944, 0.0517, 0.5203], ["B", 0.5612, 0.4099, 0.7485], ["Sc", 0.9916, 0.069, 0.4954], ["B", 0.3892, 0.5732, 0.9557], ["O", 0.3614, 0.7348, 0.5956], ["O", 0.0707, 0.0701, 0.3221], ["B", 0.3487, 0.6112, 0.1298], ["O", 0.5932, 0.5081, 0.2571], ["B", 0.1764, 0.1313, 0.6056], ["O", 0.0155, 0.8932, 0.4615], ["B", 0.0932, 0.966, 0.7519], ["O", 0.8082, 0.7468, 0.0012], ["O", 0.4448, 0.1702, 0.8184], ["B", 0.8673, 0.7784, 0.2605], ["Sc", 0.1, 0.2235, 0.7963], ["O", 0.6287, 0.5754, 0.4407], ["O", 0.7994, 0.3283, 0.9273], ["O", 0.1457, 0.7792, 0.5733], ["O", 0.0351, 0.0452, 0.8131], ["O", 0.6052, 0.1856, 0.2371], ["B", 0.9056, 0.3079, 0.8807], ["O", 0.569, 0.799, 0.4153], ["O", 0.2852, 0.538, 0.1945], ["O", 0.2065, 0.9362, 0.7644], ["O", 0.4634, 0.2576, 0.045], ["O", 0.8307, 0.067, 0.5795], ["Sc", 0.3496, 0.4794, 0.3519], ["Sc", 0.1386, 0.4534, 0.9628], ["Sc", 0.8953, 0.626, 0.0961], ["O", 0.6096, 0.0737, 0.0004], ["Sc", 0.5194, 0.9613, 0.4651], ["O", 0.4399, 0.5631, 0.0663], ["O", 0.8729, 0.8904, 0.2846], ["O", 0.2264, 0.3344, 0.0455], ["O", 0.6708, 0.9402, 0.175], ["Sc", 0.349, 0.316, 0.9001], ["O", 0.183, 0.5226, 0.3925], ["Sc", 0.4269, 0.1669, 0.6361], ["B", 0.1851, 0.2256, 0.0338], ["Sc", 0.7241, 0.9376, 0.9867], ["O", 0.4189, 0.6678, 0.8932], ["O", 0.4441, 0.9851, 0.6388], ["O", 0.0608, 0.5665, 0.0818], ["O", 0.0049, 0.354, 0.9197], ["O", 0.5206, 0.3839, 0.8529], ["Sc", 0.2102, 0.0309, 0.1113], ["B", 0.9682, 0.1108, 0.2838], ["O", 0.5265, 0.7926, 0.1744], ["Sc", 0.1278, 0.6029, 0.2473], ["O", 0.6602, 0.3733, 0.399], ["Sc", 0.5091, 0.6767, 0.5264], ["O", 0.9169, 0.2309, 0.7932], ["O", 0.6187, 0.786, 0.939], ["O", 0.5869, 0.7467, 0.6746], ["O", 0.2318, 0.9304, 0.249], ["Sc", 0.5624, 0.2347, 0.4072], ["O", 0.4403, 0.3399, 0.3222], ["O", 0.4488, 0.8977, 0.8443], ["O", 0.3077, 0.5014, 0.922], ["Sc", 0.8493, 0.0705, 0.7623], ["B", 0.5667, 0.8997, 0.2083], ["O", 0.5998, 0.1992, 0.5893], ["O", 0.6531, 0.3623, 0.6956], ["B", 0.7275, 0.0328, 0.5316], ["O", 0.3967, 0.6568, 0.3648], ["O", 0.2016, 0.3541, 0.8159], ["O", 0.3627, 0.9759, 0.0296], ["O", 0.0699, 0.1815, 0.6117], ["Sc", 0.3559, 0.81, 0.2834], ["B", 0.9516, 0.013, 0.0916], ["Sc", 0.3434, 0.0325, 0.8546], ["B", 0.7671, 0.3932, 0.0244], ["B", 0.6304, 0.4799, 0.3699], ["B", 0.6546, 0.2425, 0.683], ["O", 0.4099, 0.339, 0.6224], ["O", 0.5074, 0.5058, 0.6883], ["O", 0.0276, 0.926, 0.6559], ["Sc", 0.6056, 0.2284, 0.9272], ["B", 0.0621, 0.8577, 0.562], ["O", 0.3227, 0.7246, 0.1158], ["O", 0.0457, 0.9467, 0.1146], ["Sc", 0.6161, 0.6823, 0.2937], ["O", 0.1096, 0.1718, 0.0986], ["O", 0.6813, 0.0662, 0.4234], ["O", 0.7392, 0.9511, 0.8159], ["O", 0.2343, 0.161, 0.9396], ["O", 0.3221, 0.1276, 0.2072], ["B", 0.4258, 0.4505, 0.6096], ["Sc", 0.5874, 0.9078, 0.736], ["O", 0.8256, 0.4783, 0.0735], ["O", 0.8912, 0.1453, 0.365], ["O", 0.6592, 0.9553, 0.5834], ["Sc", 0.2463, 0.6641, 0.4803], ["O", 0.6944, 0.1749, 0.7695], ["O", 0.8776, 0.006, 0.0038], ["Sc", 0.0657, 0.8769, 0.2863], ["Sc", 0.2896, 0.059, 0.3618], ["O", 0.9144, 0.095, 0.1777], ["O", 0.253, 0.1512, 0.6916], ["O", 0.3498, 0.9048, 0.4368], ["O", 0.9748, 0.7201, 0.238], ["O", 0.1839, 0.7411, 0.3315]]}, "structure_after_r2scan": {"lattice_angstrom": [[11.346, 0.369, -0.334], [0.369, 11.843, -0.191], [-0.334, -0.191, 11.57]], "sites_fractional": [["O", 0.4814, 0.96, 0.2718], ["O", 0.422, 0.124, 0.456], ["O", 0.7698, 0.7056, 0.2362], ["O", 0.7347, 0.6132, 0.9262], ["Sc", 0.438, 0.8127, 0.984], ["Sc", 0.3077, 0.8922, 0.6067], ["B", 0.7258, 0.7242, 0.961], ["Sc", 0.5529, 0.3348, 0.1948], ["O", 0.4121, 0.522, 0.5186], ["Sc", 0.7411, 0.0527, 0.2757], ["O", 0.6862, 0.3205, 0.0901], ["Sc", 0.4682, 0.0991, 0.1307], ["Sc", 0.5853, 0.633, 0.8144], ["O", 0.1901, 0.051, 0.5232], ["B", 0.5656, 0.402, 0.762], ["Sc", 0.9822, 0.0689, 0.5034], ["B", 0.3887, 0.5774, 0.9399], ["O", 0.3812, 0.7408, 0.5895], ["O", 0.0656, 0.0805, 0.3223], ["B", 0.3501, 0.6201, 0.1135], ["O", 0.5659, 0.5013, 0.2651], ["B", 0.1728, 0.1318, 0.6078], ["O", 0.0149, 0.8994, 0.4489], ["B", 0.0999, 0.9665, 0.7464], ["O", 0.817, 0.7751, 0.0161], ["O", 0.4445, 0.1783, 0.8224], ["B", 0.8588, 0.7789, 0.2466], ["Sc", 0.0954, 0.227, 0.7953], ["O", 0.6514, 0.5646, 0.4395], ["O", 0.7936, 0.3316, 0.9365], ["O", 0.1556, 0.7829, 0.5627], ["O", 0.0411, 0.0427, 0.8137], ["O", 0.5967, 0.1679, 0.2499], ["B", 0.896, 0.317, 0.8786], ["O", 0.5815, 0.7909, 0.4221], ["O", 0.294, 0.5501, 0.179], ["O", 0.2175, 0.9386, 0.7599], ["O", 0.4642, 0.2591, 0.0556], ["O", 0.8306, 0.0599, 0.5965], ["Sc", 0.3694, 0.4873, 0.3367], ["Sc", 0.1321, 0.4623, 0.9479], ["Sc", 0.882, 0.614, 0.0846], ["O", 0.5974, 0.0713, 0.9983], ["Sc", 0.5208, 0.9554, 0.4656], ["O", 0.4454, 0.5738, 0.0518], ["O", 0.8592, 0.8926, 0.2688], ["O", 0.2148, 0.3422, 0.0436], ["O", 0.6515, 0.9392, 0.1639], ["Sc", 0.3505, 0.3187, 0.9073], ["O", 0.1995, 0.5348, 0.3775], ["Sc", 0.4251, 0.1699, 0.6387], ["B", 0.1773, 0.2352, 0.0307], ["Sc", 0.723, 0.9431, 0.9902], ["O", 0.4228, 0.6626, 0.8739], ["O", 0.4497, 0.9887, 0.6389], ["O", 0.0522, 0.5696, 0.069], ["O", 0.9887, 0.3826, 0.8955], ["O", 0.5266, 0.3821, 0.8659], ["Sc", 0.2006, 0.0374, 0.099], ["B", 0.9546, 0.116, 0.2874], ["O", 0.5219, 0.788, 0.1728], ["Sc", 0.1306, 0.6093, 0.2335], ["O", 0.6565, 0.3605, 0.3882], ["Sc", 0.5307, 0.6716, 0.5311], ["O", 0.9117, 0.2266, 0.8041], ["O", 0.6189, 0.7857, 0.9373], ["O", 0.6094, 0.7262, 0.6887], ["O", 0.2234, 0.9359, 0.2371], ["Sc", 0.5533, 0.2277, 0.4175], ["O", 0.4335, 0.3305, 0.3236], ["O", 0.4476, 0.8957, 0.8376], ["O", 0.3013, 0.5098, 0.9127], ["Sc", 0.8519, 0.0627, 0.7929], ["B", 0.557, 0.8942, 0.2058], ["O", 0.6021, 0.1892, 0.5984], ["O", 0.6583, 0.3477, 0.7102], ["B", 0.7288, 0.0204, 0.5453], ["O", 0.4096, 0.6639, 0.3602], ["O", 0.1985, 0.3513, 0.8132], ["O", 0.3603, 0.9751, 0.0255], ["O", 0.0625, 0.1859, 0.6136], ["Sc", 0.3513, 0.8129, 0.2753], ["B", 0.9397, 0.0373, 0.0825], ["Sc", 0.349, 0.0398, 0.8529], ["B", 0.7742, 0.378, 0.0483], ["B", 0.6305, 0.4707, 0.371], ["B", 0.6573, 0.2301, 0.6969], ["O", 0.416, 0.3435, 0.6157], ["O", 0.5162, 0.4994, 0.7009], ["O", 0.0323, 0.9289, 0.6468], ["Sc", 0.6101, 0.2241, 0.941], ["B", 0.0669, 0.8618, 0.5504], ["O", 0.3149, 0.7314, 0.099], ["O", 0.0331, 0.9624, 0.1035], ["Sc", 0.6115, 0.6751, 0.2961], ["O", 0.0945, 0.1847, 0.0824], ["O", 0.6793, 0.0496, 0.4335], ["O", 0.7403, 0.9397, 0.8219], ["O", 0.2352, 0.1669, 0.9417], ["O", 0.3111, 0.1265, 0.2045], ["B", 0.4404, 0.451, 0.6069], ["Sc", 0.5925, 0.8941, 0.7369], ["O", 0.828, 0.4631, 0.1021], ["O", 0.8751, 0.1399, 0.3711], ["O", 0.666, 0.9419, 0.5912], ["Sc", 0.2611, 0.6718, 0.4691], ["O", 0.6922, 0.1633, 0.787], ["O", 0.866, 0.0416, 0.9854], ["Sc", 0.0597, 0.881, 0.272], ["Sc", 0.2768, 0.0604, 0.3584], ["O", 0.8955, 0.104, 0.1781], ["O", 0.2535, 0.1505, 0.6965], ["O", 0.3472, 0.9063, 0.4327], ["O", 0.9705, 0.7243, 0.2234], ["O", 0.1857, 0.7491, 0.3182]]}, "run_times": ["r²SCAN and HSE06 on the channel's crystal in our DFT code (4 atoms): 11 s on 16 vCPUs (Intel Xeon).", "melt, quench and vibrations of the glass with PET-MAD, 6 runs (115 atoms): 1,455 to 3,035 s each on 4 vCPUs (AMD EPYC, Intel Xeon).", "r²SCAN relaxation of the glass in our DFT code, 6 runs (115 atoms): 181 to 1,124 s each on 16 vCPUs (AMD EPYC, Intel Xeon).", "levels of the glass in our DFT code, once with HSE06 and twice with dielectric-dependent PBE0, 6 runs (115 atoms): 339 to 747 s each on 16 vCPUs (AMD EPYC, Intel Xeon).", "melt and quench of the insulator on the channel with PET-MAD, 10 runs (302 atoms): 718 to 1,752 s each on 16 vCPUs (AMD EPYC, Intel Xeon).", "r²SCAN relaxation of the stack in our DFT code, 10 runs (392 atoms): 630 to 1,550 s each on 16 vCPUs (Intel Xeon)."]}